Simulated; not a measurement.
{"formula": "ScZr2Ga9", "space_group": "P4/mmm", "property": "orbital make-up of the electronic states", "method": {"name": "r²SCAN, with Löwdin's projections of the states", "program": "our DFT code", "known_error": "In our tests on 61 crystals, our DFT code and VASP agreed within 0.05 eV on a centre and 1 point on a share nine times in ten, but another choice of orbitals often changes a share by 10 to 60% of itself, and typically moves a centre by 0.1 eV, or by 0.3 for an early metal's d and 0.7 for a metal's p."}, "notes": ["Our DFT code projects the states on free atoms' orbitals, made orthogonal by Löwdin's method, and our own script averages over energy, so counts and shares are approximate.", "A shell's centre is the mean energy of the middle 80% of its filled states, over all its element's atoms, and its marks are the means around their 10% and 90% points. Its count includes its share of the bonds, so a formally empty shell has one too.", "Energies are from the Fermi level, and states are counted down to −17 eV. A shell may have gaps between its marks, so its centre is a mean and needn't be a level. Weight in a distant band can pull a mark far out, and the centre too.", "Densities of states are of both spins, and are converged to about 5%, except beside narrow peaks and in dips. Those at the Fermi level are averaged over about 0.1 eV, so beside a steep edge they take in its tail.", "The rest of the states lies in shells that aren't named, such as most elements' outer s, or in no orbital, as between the atoms. Most metals' empty p shells aren't projected on, so their neighbours' counts and shares take in part of that weight.", "The d shell of Sc is wide enough to take in part of the neighbours' states, so its weight in the filled states and at the Fermi level can be too high."], "structure": {"cell": {"a": 4.074, "c": 12.304}, "sites": [["Sc", "1a", 0, 0, 0], ["Zr", "2g", 0, 0, 0.3336], ["Ga", "1c", 0.5, 0.5, 0], ["Ga", "2e", 0, 0.5, 0.5], ["Ga", "2h", 0.5, 0.5, 0.3322], ["Ga", "4i", 0, 0.5, 0.1643]], "relaxed_in": "r²SCAN", "starting_structure": "a calculated one from the Alexandria database"}, "values": {"filled_shells": {"Sc 3d": {"electrons_per_atom": 2.1, "centre_eV": -2.49, "lower_mark_eV": -6.5, "upper_mark_eV": -0.6}, "Zr 4d": {"electrons_per_atom": 3.3, "centre_eV": -2.93, "lower_mark_eV": -6.8, "upper_mark_eV": -0.7}, "Ga 4s": {"electrons_per_atom": 1.1, "centre_eV": -6.72, "lower_mark_eV": -10.3, "upper_mark_eV": -2.1}, "Ga 4p": {"electrons_per_atom": 2.0, "centre_eV": -4.15, "lower_mark_eV": -9.0, "upper_mark_eV": -1.2}}, "states_at_the_fermi_level_per_eV_per_atom": 0.29, "mean_states_per_eV_per_atom_in_ranges_from_the_fermi_level": {"−1.5 to 0 eV": 0.3, "−0.3 to 0 eV": 0.28, "0 to 0.3 eV": 0.37, "0 to 1.5 eV": 0.46}, "shares_at_the_fermi_level_percent": {"Ga 4p": 41, "Zr 4d": 23, "Ga 4s": 22, "Sc 3d": 9, "the rest": 4}, "states_at_the_fermi_level_per_eV_per_atom_of_its_element": {"Sc 3d": 0.32, "Zr 4d": 0.41, "Ga 4s": 0.087, "Ga 4p": 0.16}}, "ground_state": {"method": "r²SCAN", "program": "our DFT code", "energy_above_hull_meV_per_atom": 22, "magnetic_order": "none"}, "notes_on_the_results": {"notes": ["Within 1.5 eV of the Fermi level the density of states, per eV and atom and averaged over about 0.1 eV, is highest (0.60) at the upper end of that range. Within 1.5 eV of the Fermi level it is lowest (0.26) at −0.15 eV."]}, "run_times": {"this_property": ["Our DFT code, r²SCAN single point with density of states (12 atoms, 243 k-points, 1,536-point k-mesh for the density of states): 18 s on 16 vCPUs (AMD EPYC)."]}}